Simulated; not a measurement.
{"series": "Zn on the Hf site of amorphous HfO₂ in a stack of amorphous HfO₂ on amorphous InGaZn₄O₇, by its depth at interface 1, amorphous InGaZn₄O₇ under amorphous HfO₂", "what_changes": "its depth, and with it the local bonds and strain, and the potential of any built-in field, which in a glass is an accident of this small cell", "about": "These values are gathered from the members' own records, and the series may have further members that aren't given here. A pair of members is compared in the methods that have both. The methods disagree on it if two put it in opposite orders, each by more than any stated margin, and it's otherwise too close to tell if one is within that margin. Signs are counted likewise. A percentage is null where the mean size is within the margin. Agreement between methods doesn't show that they're right.", "quantities": [{"quantity": "the level +2/+1, in eV over the valence edge of amorphous InGaZn₄O₇", "methods_and_checks": ["Plane-wave PAW DFT, with waves that fade out about a cutoff of 510 eV and end at 561, the one k-point (¼, ¼, ¼) and 0.01 eV of Gaussian smearing. The meta-GGA r²SCAN and the screened hybrid HSE06 each relaxed all the atoms, at a fixed lattice. Each cell is a periodic stack of 200 to 350 atoms or so, and a charge's images are corrected for in a model of layered dielectrics. Each charge has the lowest form that a search found near that site with the charge kept at the defect. Where a level lies outside the stack's gap, one of its charges is only metastable, and may lie several eV over a form that gives its carrier to the bands. A layer's band edges are calculated apart, in the same functional on a k-mesh, and lined up by the potential at its inner atoms. They are the bulk material's, and lack a thin layer's confinement, though a monolayer's are those of the lone sheet. A crystal's have r²SCAN's shift from spin–orbit coupling, which nothing else has, and a glass's lie in the tails of its bands. Against 10 measured levels of dangling bonds at Si and SiC under SiO₂, HSE06 was 0.58 eV off on average (28% of the gap). That failed our check, as it did no better between like cases than predicting no change. On Si its +1/0 levels were on average 0.31 eV too low (28%), and its 0/−1 levels 0.13 eV too high (12%). On SiC those of a C adatom over a second-layer C, which may not be the measured centre, were 2.01 eV too high (62%). Against 46 measured levels of main-group defects in bulk crystals, placed in the middle of such stacks' channels, HSE06 gave a value for 43, and was 0.13 eV off on average (7% of the gap). That missed our marks, but beat predicting no change between like cases. Against 24 measured levels of transition metals placed likewise, HSE06 was 0.18 eV off on average (13% of the gap). That passed our check. Against 9 measured levels in insulators, which are less surely assigned, HSE06 gave a value for 7, and was 0.54 eV off on average (8% of the insulator's calculated gap), mostly too low. That missed our marks, but beat predicting no change between like cases. Against 36 measured valence offsets at insulators, HSE06 was 0.73 eV off on average (36% of their size), mostly too low. That missed our marks, but beat predicting no change between like cases. HSE06's isotropic hyperfine couplings were a median of 22% from 9 measured ones. That missed our marks, but beat predicting no change between like cases."], "members": [{"member": "1.0 Å into the amorphous HfO₂ from interface 1, amorphous InGaZn₄O₇ under amorphous HfO₂ (at Hf175, which was bonded to five O)", "note": "In HSE06 these two charges are never the lowest together. In HSE06's charge +2 and 0 the stack's own anions have bonded to each other (O195–O196 and O210–O213), which takes two holes. A level that makes such a bond may be the stack's own, and the search reaches it beside only some defects.", "HSE06": 1.47, "HISS": 2.0, "TASK": 0.31, "r²SCAN": 0.33}, {"member": "2.5 Å into the amorphous HfO₂ from interface 1, amorphous InGaZn₄O₇ under amorphous HfO₂ (at Hf182, which was bonded to seven O)", "note": "In HSE06 these two charges are never the lowest together. In charge −1 the atoms ended in different forms in HSE06 and r²SCAN, so part of their difference is one of structure. In HSE06's charge +2 the stack's own anions have bonded to each other (O77–O136 and O213–O258), which takes two holes. A level that makes such a bond may be the stack's own, and the search reaches it beside only some defects. In HSE06's charge +2 the atoms that have moved or rebonded reach nearly or right across the cell, so that form may need its own periodic images. ", "HSE06": 2.29, "HISS": 2.74, "TASK": 0.93, "r²SCAN": 1.17}], "agreement": {"margin": 0.05, "HISS against HSE06": {"on_each_member's_sign": {"agree": 2, "disagree": 0}, "on_each_pair's_order": {"agree": 1, "disagree": 0}, "mean_difference": 0.49, "mean_absolute_difference_as_percent_of_the_mean_size": 26.1, "mean_absolute_difference_in_changes_between_members_as_percent_of_their_mean_size": 9.8}, "TASK against HSE06": {"on_each_member's_sign": {"agree": 2, "disagree": 0}, "on_each_pair's_order": {"agree": 1, "disagree": 0}, "mean_difference": -1.26, "mean_absolute_difference_as_percent_of_the_mean_size": 67.0, "mean_absolute_difference_in_changes_between_members_as_percent_of_their_mean_size": 24.4}, "r²SCAN against HSE06": {"on_each_member's_sign": {"agree": 2, "disagree": 0}, "on_each_pair's_order": {"agree": 1, "disagree": 0}, "mean_difference": -1.13, "mean_absolute_difference_as_percent_of_the_mean_size": 60.1, "mean_absolute_difference_in_changes_between_members_as_percent_of_their_mean_size": 2.4}}}, {"quantity": "the level +1/0, in eV over the valence edge of amorphous InGaZn₄O₇", "methods_and_checks": ["Plane-wave PAW DFT, with waves that fade out about a cutoff of 510 eV and end at 561, the one k-point (¼, ¼, ¼) and 0.01 eV of Gaussian smearing. The meta-GGA r²SCAN and the screened hybrid HSE06 each relaxed all the atoms, at a fixed lattice. Each cell is a periodic stack of 200 to 350 atoms or so, and a charge's images are corrected for in a model of layered dielectrics. Each charge has the lowest form that a search found near that site with the charge kept at the defect. Where a level lies outside the stack's gap, one of its charges is only metastable, and may lie several eV over a form that gives its carrier to the bands. A layer's band edges are calculated apart, in the same functional on a k-mesh, and lined up by the potential at its inner atoms. They are the bulk material's, and lack a thin layer's confinement, though a monolayer's are those of the lone sheet. A crystal's have r²SCAN's shift from spin–orbit coupling, which nothing else has, and a glass's lie in the tails of its bands. Against 10 measured levels of dangling bonds at Si and SiC under SiO₂, HSE06 was 0.58 eV off on average (28% of the gap). That failed our check, as it did no better between like cases than predicting no change. On Si its +1/0 levels were on average 0.31 eV too low (28%), and its 0/−1 levels 0.13 eV too high (12%). On SiC those of a C adatom over a second-layer C, which may not be the measured centre, were 2.01 eV too high (62%). Against 46 measured levels of main-group defects in bulk crystals, placed in the middle of such stacks' channels, HSE06 gave a value for 43, and was 0.13 eV off on average (7% of the gap). That missed our marks, but beat predicting no change between like cases. Against 24 measured levels of transition metals placed likewise, HSE06 was 0.18 eV off on average (13% of the gap). That passed our check. Against 9 measured levels in insulators, which are less surely assigned, HSE06 gave a value for 7, and was 0.54 eV off on average (8% of the insulator's calculated gap), mostly too low. That missed our marks, but beat predicting no change between like cases. Against 36 measured valence offsets at insulators, HSE06 was 0.73 eV off on average (36% of their size), mostly too low. That missed our marks, but beat predicting no change between like cases. HSE06's isotropic hyperfine couplings were a median of 22% from 9 measured ones. That missed our marks, but beat predicting no change between like cases."], "members": [{"member": "1.0 Å into the amorphous HfO₂ from interface 1, amorphous InGaZn₄O₇ under amorphous HfO₂ (at Hf175, which was bonded to five O)", "note": "In HSE06 these two charges are never the lowest together. In HSE06's charge +2 and 0 the stack's own anions have bonded to each other (O195–O196 and O210–O213), which takes two holes. A level that makes such a bond may be the stack's own, and the search reaches it beside only some defects.", "HSE06": 1.2, "HISS": 1.62, "TASK": 0.13, "r²SCAN": 0.43}, {"member": "2.5 Å into the amorphous HfO₂ from interface 1, amorphous InGaZn₄O₇ under amorphous HfO₂ (at Hf182, which was bonded to seven O)", "note": "In HSE06 these two charges are never the lowest together. In charge −1 the atoms ended in different forms in HSE06 and r²SCAN, so part of their difference is one of structure. In HSE06's charge +2 the stack's own anions have bonded to each other (O77–O136 and O213–O258), which takes two holes. A level that makes such a bond may be the stack's own, and the search reaches it beside only some defects. In HSE06's charge +2 the atoms that have moved or rebonded reach nearly or right across the cell, so that form may need its own periodic images. ", "HSE06": 1.24, "HISS": 1.79, "TASK": 0.18, "r²SCAN": 0.41}], "agreement": {"margin": 0.05, "HISS against HSE06": {"on_each_member's_sign": {"agree": 2, "disagree": 0}, "on_each_pair's_order": {"agree": 0, "disagree": 0, "too_close_to_tell": 1}, "mean_difference": 0.485, "mean_absolute_difference_as_percent_of_the_mean_size": 39.8, "mean_absolute_difference_in_changes_between_members_as_percent_of_their_mean_size": null}, "TASK against HSE06": {"on_each_member's_sign": {"agree": 2, "disagree": 0}, "on_each_pair's_order": {"agree": 0, "disagree": 0, "too_close_to_tell": 1}, "mean_difference": -1.06, "mean_absolute_difference_as_percent_of_the_mean_size": 87.3, "mean_absolute_difference_in_changes_between_members_as_percent_of_their_mean_size": null}, "r²SCAN against HSE06": {"on_each_member's_sign": {"agree": 2, "disagree": 0}, "on_each_pair's_order": {"agree": 0, "disagree": 0, "too_close_to_tell": 1}, "mean_difference": -0.8, "mean_absolute_difference_as_percent_of_the_mean_size": 65.6, "mean_absolute_difference_in_changes_between_members_as_percent_of_their_mean_size": null}}}, {"quantity": "the level 0/−1, in eV over the valence edge of amorphous InGaZn₄O₇", "methods_and_checks": ["Plane-wave PAW DFT, with waves that fade out about a cutoff of 510 eV and end at 561, the one k-point (¼, ¼, ¼) and 0.01 eV of Gaussian smearing. The meta-GGA r²SCAN and the screened hybrid HSE06 each relaxed all the atoms, at a fixed lattice. Each cell is a periodic stack of 200 to 350 atoms or so, and a charge's images are corrected for in a model of layered dielectrics. Each charge has the lowest form that a search found near that site with the charge kept at the defect. Where a level lies outside the stack's gap, one of its charges is only metastable, and may lie several eV over a form that gives its carrier to the bands. A layer's band edges are calculated apart, in the same functional on a k-mesh, and lined up by the potential at its inner atoms. They are the bulk material's, and lack a thin layer's confinement, though a monolayer's are those of the lone sheet. A crystal's have r²SCAN's shift from spin–orbit coupling, which nothing else has, and a glass's lie in the tails of its bands. Against 10 measured levels of dangling bonds at Si and SiC under SiO₂, HSE06 was 0.58 eV off on average (28% of the gap). That failed our check, as it did no better between like cases than predicting no change. On Si its +1/0 levels were on average 0.31 eV too low (28%), and its 0/−1 levels 0.13 eV too high (12%). On SiC those of a C adatom over a second-layer C, which may not be the measured centre, were 2.01 eV too high (62%). Against 46 measured levels of main-group defects in bulk crystals, placed in the middle of such stacks' channels, HSE06 gave a value for 43, and was 0.13 eV off on average (7% of the gap). That missed our marks, but beat predicting no change between like cases. Against 24 measured levels of transition metals placed likewise, HSE06 was 0.18 eV off on average (13% of the gap). That passed our check. Against 9 measured levels in insulators, which are less surely assigned, HSE06 gave a value for 7, and was 0.54 eV off on average (8% of the insulator's calculated gap), mostly too low. That missed our marks, but beat predicting no change between like cases. Against 36 measured valence offsets at insulators, HSE06 was 0.73 eV off on average (36% of their size), mostly too low. That missed our marks, but beat predicting no change between like cases. HSE06's isotropic hyperfine couplings were a median of 22% from 9 measured ones. That missed our marks, but beat predicting no change between like cases."], "members": [{"member": "1.0 Å into the amorphous HfO₂ from interface 1, amorphous InGaZn₄O₇ under amorphous HfO₂ (at Hf175, which was bonded to five O)", "note": "In HSE06 these two charges are never the lowest together. In HSE06's charge +2 and 0 the stack's own anions have bonded to each other (O195–O196 and O210–O213), which takes two holes. A level that makes such a bond may be the stack's own, and the search reaches it beside only some defects.", "HSE06": 1.89, "HISS": 2.5, "TASK": 0.66, "r²SCAN": 0.73}, {"member": "2.5 Å into the amorphous HfO₂ from interface 1, amorphous InGaZn₄O₇ under amorphous HfO₂ (at Hf182, which was bonded to seven O)", "note": "In HSE06 these two charges are never the lowest together. In charge −1 the atoms ended in different forms in HSE06 and r²SCAN, so part of their difference is one of structure. In HSE06's charge +2 the stack's own anions have bonded to each other (O77–O136 and O213–O258), which takes two holes. A level that makes such a bond may be the stack's own, and the search reaches it beside only some defects. In HSE06's charge +2 the atoms that have moved or rebonded reach nearly or right across the cell, so that form may need its own periodic images. ", "HSE06": 1.92, "HISS": 2.3, "TASK": 1.02, "r²SCAN": 0.84}], "agreement": {"margin": 0.05, "HISS against HSE06": {"on_each_member's_sign": {"agree": 2, "disagree": 0}, "on_each_pair's_order": {"agree": 0, "disagree": 0, "too_close_to_tell": 1}, "mean_difference": 0.495, "mean_absolute_difference_as_percent_of_the_mean_size": 26.0, "mean_absolute_difference_in_changes_between_members_as_percent_of_their_mean_size": null}, "TASK against HSE06": {"on_each_member's_sign": {"agree": 2, "disagree": 0}, "on_each_pair's_order": {"agree": 0, "disagree": 0, "too_close_to_tell": 1}, "mean_difference": -1.06, "mean_absolute_difference_as_percent_of_the_mean_size": 55.9, "mean_absolute_difference_in_changes_between_members_as_percent_of_their_mean_size": null}, "r²SCAN against HSE06": {"on_each_member's_sign": {"agree": 2, "disagree": 0}, "on_each_pair's_order": {"agree": 0, "disagree": 0, "too_close_to_tell": 1}, "mean_difference": -1.12, "mean_absolute_difference_as_percent_of_the_mean_size": 58.8, "mean_absolute_difference_in_changes_between_members_as_percent_of_their_mean_size": null}}}, {"quantity": "the level 0/−2, in eV over the valence edge of amorphous InGaZn₄O₇", "methods_and_checks": ["Plane-wave PAW DFT, with waves that fade out about a cutoff of 510 eV and end at 561, the one k-point (¼, ¼, ¼) and 0.01 eV of Gaussian smearing. The meta-GGA r²SCAN and the screened hybrid HSE06 each relaxed all the atoms, at a fixed lattice. Each cell is a periodic stack of 200 to 350 atoms or so, and a charge's images are corrected for in a model of layered dielectrics. Each charge has the lowest form that a search found near that site with the charge kept at the defect. Where a level lies outside the stack's gap, one of its charges is only metastable, and may lie several eV over a form that gives its carrier to the bands. A layer's band edges are calculated apart, in the same functional on a k-mesh, and lined up by the potential at its inner atoms. They are the bulk material's, and lack a thin layer's confinement, though a monolayer's are those of the lone sheet. A crystal's have r²SCAN's shift from spin–orbit coupling, which nothing else has, and a glass's lie in the tails of its bands. Against 10 measured levels of dangling bonds at Si and SiC under SiO₂, HSE06 was 0.58 eV off on average (28% of the gap). That failed our check, as it did no better between like cases than predicting no change. On Si its +1/0 levels were on average 0.31 eV too low (28%), and its 0/−1 levels 0.13 eV too high (12%). On SiC those of a C adatom over a second-layer C, which may not be the measured centre, were 2.01 eV too high (62%). Against 46 measured levels of main-group defects in bulk crystals, placed in the middle of such stacks' channels, HSE06 gave a value for 43, and was 0.13 eV off on average (7% of the gap). That missed our marks, but beat predicting no change between like cases. Against 24 measured levels of transition metals placed likewise, HSE06 was 0.18 eV off on average (13% of the gap). That passed our check. Against 9 measured levels in insulators, which are less surely assigned, HSE06 gave a value for 7, and was 0.54 eV off on average (8% of the insulator's calculated gap), mostly too low. That missed our marks, but beat predicting no change between like cases. Against 36 measured valence offsets at insulators, HSE06 was 0.73 eV off on average (36% of their size), mostly too low. That missed our marks, but beat predicting no change between like cases. HSE06's isotropic hyperfine couplings were a median of 22% from 9 measured ones. That missed our marks, but beat predicting no change between like cases."], "members": [{"member": "1.0 Å into the amorphous HfO₂ from interface 1, amorphous InGaZn₄O₇ under amorphous HfO₂ (at Hf175, which was bonded to five O)", "note": "In HSE06's charge +2 and 0 the stack's own anions have bonded to each other (O195–O196 and O210–O213), which takes two holes. A level that makes such a bond may be the stack's own, and the search reaches it beside only some defects.", "HSE06": 1.67, "HISS": 2.2, "TASK": 0.57, "r²SCAN": 0.68}, {"member": "4.7 Å into the amorphous HfO₂ from interface 1, amorphous InGaZn₄O₇ under amorphous HfO₂ (at Hf159, which was bonded to seven O)", "note": "In HSE06's charge 0 the stack's own anions have bonded to each other (O75–O227), which takes two holes. A level that makes such a bond may be the stack's own, and the search reaches it beside only some defects.", "HSE06": 1.67, "HISS": 2.19, "TASK": 0.64, "r²SCAN": 0.72}], "agreement": {"margin": 0.05, "HISS against HSE06": {"on_each_member's_sign": {"agree": 2, "disagree": 0}, "on_each_pair's_order": {"agree": 0, "disagree": 0, "too_close_to_tell": 1}, "mean_difference": 0.525, "mean_absolute_difference_as_percent_of_the_mean_size": 31.4, "mean_absolute_difference_in_changes_between_members_as_percent_of_their_mean_size": null}, "TASK against HSE06": {"on_each_member's_sign": {"agree": 2, "disagree": 0}, "on_each_pair's_order": {"agree": 0, "disagree": 0, "too_close_to_tell": 1}, "mean_difference": -1.06, "mean_absolute_difference_as_percent_of_the_mean_size": 63.8, "mean_absolute_difference_in_changes_between_members_as_percent_of_their_mean_size": null}, "r²SCAN against HSE06": {"on_each_member's_sign": {"agree": 2, "disagree": 0}, "on_each_pair's_order": {"agree": 0, "disagree": 0, "too_close_to_tell": 1}, "mean_difference": -0.97, "mean_absolute_difference_as_percent_of_the_mean_size": 58.1, "mean_absolute_difference_in_changes_between_members_as_percent_of_their_mean_size": null}}}, {"quantity": "the level −1/−2, in eV over the valence edge of amorphous InGaZn₄O₇", "methods_and_checks": ["Plane-wave PAW DFT, with waves that fade out about a cutoff of 510 eV and end at 561, the one k-point (¼, ¼, ¼) and 0.01 eV of Gaussian smearing. The meta-GGA r²SCAN and the screened hybrid HSE06 each relaxed all the atoms, at a fixed lattice. Each cell is a periodic stack of 200 to 350 atoms or so, and a charge's images are corrected for in a model of layered dielectrics. Each charge has the lowest form that a search found near that site with the charge kept at the defect. Where a level lies outside the stack's gap, one of its charges is only metastable, and may lie several eV over a form that gives its carrier to the bands. A layer's band edges are calculated apart, in the same functional on a k-mesh, and lined up by the potential at its inner atoms. They are the bulk material's, and lack a thin layer's confinement, though a monolayer's are those of the lone sheet. A crystal's have r²SCAN's shift from spin–orbit coupling, which nothing else has, and a glass's lie in the tails of its bands. Against 10 measured levels of dangling bonds at Si and SiC under SiO₂, HSE06 was 0.58 eV off on average (28% of the gap). That failed our check, as it did no better between like cases than predicting no change. On Si its +1/0 levels were on average 0.31 eV too low (28%), and its 0/−1 levels 0.13 eV too high (12%). On SiC those of a C adatom over a second-layer C, which may not be the measured centre, were 2.01 eV too high (62%). Against 46 measured levels of main-group defects in bulk crystals, placed in the middle of such stacks' channels, HSE06 gave a value for 43, and was 0.13 eV off on average (7% of the gap). That missed our marks, but beat predicting no change between like cases. Against 24 measured levels of transition metals placed likewise, HSE06 was 0.18 eV off on average (13% of the gap). That passed our check. Against 9 measured levels in insulators, which are less surely assigned, HSE06 gave a value for 7, and was 0.54 eV off on average (8% of the insulator's calculated gap), mostly too low. That missed our marks, but beat predicting no change between like cases. Against 36 measured valence offsets at insulators, HSE06 was 0.73 eV off on average (36% of their size), mostly too low. That missed our marks, but beat predicting no change between like cases. HSE06's isotropic hyperfine couplings were a median of 22% from 9 measured ones. That missed our marks, but beat predicting no change between like cases."], "members": [{"member": "1.0 Å into the amorphous HfO₂ from interface 1, amorphous InGaZn₄O₇ under amorphous HfO₂ (at Hf175, which was bonded to five O)", "note": "In HSE06 these two charges are never the lowest together. In HSE06's charge +2 and 0 the stack's own anions have bonded to each other (O195–O196 and O210–O213), which takes two holes. A level that makes such a bond may be the stack's own, and the search reaches it beside only some defects.", "HSE06": 1.45, "HISS": 1.91, "TASK": 0.48, "r²SCAN": 0.64}, {"member": "1.7 Å into the amorphous HfO₂ from interface 1, amorphous InGaZn₄O₇ under amorphous HfO₂ (at Hf169, which was bonded to seven O)", "note": "In charge −1 the atoms ended in different forms in HSE06 and r²SCAN, so part of their difference is one of structure. In HSE06's charge −1 the stack has rebonded well beyond the defect, and an atom over 5 Å away has moved by over 1 Å. Its energy and levels include that rearrangement.", "HSE06": 0.84, "HISS": 1.28, "TASK": 0.06, "r²SCAN": 0.28}, {"member": "2.5 Å into the amorphous HfO₂ from interface 1, amorphous InGaZn₄O₇ under amorphous HfO₂ (at Hf182, which was bonded to seven O)", "note": "In HSE06 these two charges are never the lowest together. In charge −1 the atoms ended in different forms in HSE06 and r²SCAN, so part of their difference is one of structure. In HSE06's charge +2 the stack's own anions have bonded to each other (O77–O136 and O213–O258), which takes two holes. A level that makes such a bond may be the stack's own, and the search reaches it beside only some defects. In HSE06's charge +2 the atoms that have moved or rebonded reach nearly or right across the cell, so that form may need its own periodic images. ", "HSE06": 1.52, "HISS": 2.17, "TASK": 0.46, "r²SCAN": 0.71}], "agreement": {"margin": 0.05, "HISS against HSE06": {"on_each_member's_sign": {"agree": 3, "disagree": 0}, "on_each_pair's_order": {"agree": 3, "disagree": 0}, "mean_difference": 0.517, "mean_absolute_difference_as_percent_of_the_mean_size": 40.7, "mean_absolute_difference_in_changes_between_members_as_percent_of_their_mean_size": 30.9}, "TASK against HSE06": {"on_each_member's_sign": {"agree": 3, "disagree": 0}, "on_each_pair's_order": {"agree": 2, "disagree": 0, "too_close_to_tell": 1}, "mean_difference": -0.937, "mean_absolute_difference_as_percent_of_the_mean_size": 73.8, "mean_absolute_difference_in_changes_between_members_as_percent_of_their_mean_size": 41.2}, "r²SCAN against HSE06": {"on_each_member's_sign": {"agree": 3, "disagree": 0}, "on_each_pair's_order": {"agree": 3, "disagree": 0}, "mean_difference": -0.727, "mean_absolute_difference_as_percent_of_the_mean_size": 57.2, "mean_absolute_difference_in_changes_between_members_as_percent_of_their_mean_size": 36.8}}}, {"quantity": "the formation energy of charge +2, in eV, with atoms exchanged with their elements and the Fermi level at the valence edge of amorphous InGaZn₄O₇", "methods_and_checks": ["Plane-wave PAW DFT, with waves that fade out about a cutoff of 510 eV and end at 561, the one k-point (¼, ¼, ¼) and 0.01 eV of Gaussian smearing. The meta-GGA r²SCAN and the screened hybrid HSE06 each relaxed all the atoms, at a fixed lattice. Each cell is a periodic stack of 200 to 350 atoms or so, and a charge's images are corrected for in a model of layered dielectrics. Each charge has the lowest form that a search found near that site with the charge kept at the defect. Where a level lies outside the stack's gap, one of its charges is only metastable, and may lie several eV over a form that gives its carrier to the bands. A layer's band edges are calculated apart, in the same functional on a k-mesh, and lined up by the potential at its inner atoms. They are the bulk material's, and lack a thin layer's confinement, though a monolayer's are those of the lone sheet. A crystal's have r²SCAN's shift from spin–orbit coupling, which nothing else has, and a glass's lie in the tails of its bands. Against 10 measured levels of dangling bonds at Si and SiC under SiO₂, HSE06 was 0.58 eV off on average (28% of the gap). That failed our check, as it did no better between like cases than predicting no change. On Si its +1/0 levels were on average 0.31 eV too low (28%), and its 0/−1 levels 0.13 eV too high (12%). On SiC those of a C adatom over a second-layer C, which may not be the measured centre, were 2.01 eV too high (62%). Against 46 measured levels of main-group defects in bulk crystals, placed in the middle of such stacks' channels, HSE06 gave a value for 43, and was 0.13 eV off on average (7% of the gap). That missed our marks, but beat predicting no change between like cases. Against 24 measured levels of transition metals placed likewise, HSE06 was 0.18 eV off on average (13% of the gap). That passed our check. Against 9 measured levels in insulators, which are less surely assigned, HSE06 gave a value for 7, and was 0.54 eV off on average (8% of the insulator's calculated gap), mostly too low. That missed our marks, but beat predicting no change between like cases. Against 36 measured valence offsets at insulators, HSE06 was 0.73 eV off on average (36% of their size), mostly too low. That missed our marks, but beat predicting no change between like cases. HSE06's isotropic hyperfine couplings were a median of 22% from 9 measured ones. That missed our marks, but beat predicting no change between like cases."], "members": [{"member": "1.0 Å into the amorphous HfO₂ from interface 1, amorphous InGaZn₄O₇ under amorphous HfO₂ (at Hf175, which was bonded to five O)", "note": "In HSE06's charge +2 and 0 the stack's own anions have bonded to each other (O195–O196 and O210–O213), which takes two holes. A level that makes such a bond may be the stack's own, and the search reaches it beside only some defects.", "HSE06": 5.64, "HISS": 5.06, "r²SCAN": 7.83}, {"member": "2.5 Å into the amorphous HfO₂ from interface 1, amorphous InGaZn₄O₇ under amorphous HfO₂ (at Hf182, which was bonded to seven O)", "note": "In charge −1 the atoms ended in different forms in HSE06 and r²SCAN, so part of their difference is one of structure. In HSE06's charge +2 the stack's own anions have bonded to each other (O77–O136 and O213–O258), which takes two holes. A level that makes such a bond may be the stack's own, and the search reaches it beside only some defects. In HSE06's charge +2 the atoms that have moved or rebonded reach nearly or right across the cell, so that form may need its own periodic images. ", "HSE06": 5.65, "HISS": 5.22, "r²SCAN": 7.77}], "agreement": {"margin": 0.05, "all methods": {"on_each_member's_sign": {"agree": 2, "disagree": 0}, "on_each_pair's_order": {"agree": 0, "disagree": 1}}, "HISS against HSE06": {"on_each_member's_sign": {"agree": 2, "disagree": 0}, "on_each_pair's_order": {"agree": 0, "disagree": 0, "too_close_to_tell": 1}, "mean_difference": -0.505, "mean_absolute_difference_as_percent_of_the_mean_size": 8.9, "mean_absolute_difference_in_changes_between_members_as_percent_of_their_mean_size": null}, "r²SCAN against HSE06": {"on_each_member's_sign": {"agree": 2, "disagree": 0}, "on_each_pair's_order": {"agree": 0, "disagree": 0, "too_close_to_tell": 1}, "mean_difference": 2.15, "mean_absolute_difference_as_percent_of_the_mean_size": 38.2, "mean_absolute_difference_in_changes_between_members_as_percent_of_their_mean_size": null}}}, {"quantity": "the formation energy of charge +1, in eV, with atoms exchanged with their elements and the Fermi level at the valence edge of amorphous InGaZn₄O₇", "methods_and_checks": ["Plane-wave PAW DFT, with waves that fade out about a cutoff of 510 eV and end at 561, the one k-point (¼, ¼, ¼) and 0.01 eV of Gaussian smearing. The meta-GGA r²SCAN and the screened hybrid HSE06 each relaxed all the atoms, at a fixed lattice. Each cell is a periodic stack of 200 to 350 atoms or so, and a charge's images are corrected for in a model of layered dielectrics. Each charge has the lowest form that a search found near that site with the charge kept at the defect. Where a level lies outside the stack's gap, one of its charges is only metastable, and may lie several eV over a form that gives its carrier to the bands. A layer's band edges are calculated apart, in the same functional on a k-mesh, and lined up by the potential at its inner atoms. They are the bulk material's, and lack a thin layer's confinement, though a monolayer's are those of the lone sheet. A crystal's have r²SCAN's shift from spin–orbit coupling, which nothing else has, and a glass's lie in the tails of its bands. Against 10 measured levels of dangling bonds at Si and SiC under SiO₂, HSE06 was 0.58 eV off on average (28% of the gap). That failed our check, as it did no better between like cases than predicting no change. On Si its +1/0 levels were on average 0.31 eV too low (28%), and its 0/−1 levels 0.13 eV too high (12%). On SiC those of a C adatom over a second-layer C, which may not be the measured centre, were 2.01 eV too high (62%). Against 46 measured levels of main-group defects in bulk crystals, placed in the middle of such stacks' channels, HSE06 gave a value for 43, and was 0.13 eV off on average (7% of the gap). That missed our marks, but beat predicting no change between like cases. Against 24 measured levels of transition metals placed likewise, HSE06 was 0.18 eV off on average (13% of the gap). That passed our check. Against 9 measured levels in insulators, which are less surely assigned, HSE06 gave a value for 7, and was 0.54 eV off on average (8% of the insulator's calculated gap), mostly too low. That missed our marks, but beat predicting no change between like cases. Against 36 measured valence offsets at insulators, HSE06 was 0.73 eV off on average (36% of their size), mostly too low. That missed our marks, but beat predicting no change between like cases. HSE06's isotropic hyperfine couplings were a median of 22% from 9 measured ones. That missed our marks, but beat predicting no change between like cases."], "members": [{"member": "1.0 Å into the amorphous HfO₂ from interface 1, amorphous InGaZn₄O₇ under amorphous HfO₂ (at Hf175, which was bonded to five O)", "note": "In HSE06's charge +2 and 0 the stack's own anions have bonded to each other (O195–O196 and O210–O213), which takes two holes. A level that makes such a bond may be the stack's own, and the search reaches it beside only some defects.", "HSE06": 7.11, "HISS": 7.06, "r²SCAN": 8.16}, {"member": "2.5 Å into the amorphous HfO₂ from interface 1, amorphous InGaZn₄O₇ under amorphous HfO₂ (at Hf182, which was bonded to seven O)", "note": "In charge −1 the atoms ended in different forms in HSE06 and r²SCAN, so part of their difference is one of structure. In HSE06's charge +2 the stack's own anions have bonded to each other (O77–O136 and O213–O258), which takes two holes. A level that makes such a bond may be the stack's own, and the search reaches it beside only some defects. In HSE06's charge +2 the atoms that have moved or rebonded reach nearly or right across the cell, so that form may need its own periodic images. ", "HSE06": 7.94, "HISS": 7.96, "r²SCAN": 8.94}], "agreement": {"margin": 0.05, "all methods": {"on_each_member's_sign": {"agree": 2, "disagree": 0}, "on_each_pair's_order": {"agree": 1, "disagree": 0}}, "HISS against HSE06": {"on_each_member's_sign": {"agree": 2, "disagree": 0}, "on_each_pair's_order": {"agree": 1, "disagree": 0}, "mean_difference": -0.015, "mean_absolute_difference_as_percent_of_the_mean_size": 0.5, "mean_absolute_difference_in_changes_between_members_as_percent_of_their_mean_size": 8.4}, "r²SCAN against HSE06": {"on_each_member's_sign": {"agree": 2, "disagree": 0}, "on_each_pair's_order": {"agree": 1, "disagree": 0}, "mean_difference": 1.02, "mean_absolute_difference_as_percent_of_the_mean_size": 13.6, "mean_absolute_difference_in_changes_between_members_as_percent_of_their_mean_size": 6.0}}}, {"quantity": "the formation energy of charge 0, in eV, with atoms exchanged with their elements", "methods_and_checks": ["Plane-wave PAW DFT, with waves that fade out about a cutoff of 510 eV and end at 561, the one k-point (¼, ¼, ¼) and 0.01 eV of Gaussian smearing. The meta-GGA r²SCAN and the screened hybrid HSE06 each relaxed all the atoms, at a fixed lattice. Each cell is a periodic stack of 200 to 350 atoms or so, and a charge's images are corrected for in a model of layered dielectrics. Each charge has the lowest form that a search found near that site with the charge kept at the defect. Where a level lies outside the stack's gap, one of its charges is only metastable, and may lie several eV over a form that gives its carrier to the bands. A layer's band edges are calculated apart, in the same functional on a k-mesh, and lined up by the potential at its inner atoms. They are the bulk material's, and lack a thin layer's confinement, though a monolayer's are those of the lone sheet. A crystal's have r²SCAN's shift from spin–orbit coupling, which nothing else has, and a glass's lie in the tails of its bands. Against 10 measured levels of dangling bonds at Si and SiC under SiO₂, HSE06 was 0.58 eV off on average (28% of the gap). That failed our check, as it did no better between like cases than predicting no change. On Si its +1/0 levels were on average 0.31 eV too low (28%), and its 0/−1 levels 0.13 eV too high (12%). On SiC those of a C adatom over a second-layer C, which may not be the measured centre, were 2.01 eV too high (62%). Against 46 measured levels of main-group defects in bulk crystals, placed in the middle of such stacks' channels, HSE06 gave a value for 43, and was 0.13 eV off on average (7% of the gap). That missed our marks, but beat predicting no change between like cases. Against 24 measured levels of transition metals placed likewise, HSE06 was 0.18 eV off on average (13% of the gap). That passed our check. Against 9 measured levels in insulators, which are less surely assigned, HSE06 gave a value for 7, and was 0.54 eV off on average (8% of the insulator's calculated gap), mostly too low. That missed our marks, but beat predicting no change between like cases. Against 36 measured valence offsets at insulators, HSE06 was 0.73 eV off on average (36% of their size), mostly too low. That missed our marks, but beat predicting no change between like cases. HSE06's isotropic hyperfine couplings were a median of 22% from 9 measured ones. That missed our marks, but beat predicting no change between like cases."], "members": [{"member": "1.0 Å into the amorphous HfO₂ from interface 1, amorphous InGaZn₄O₇ under amorphous HfO₂ (at Hf175, which was bonded to five O)", "note": "In HSE06's charge +2 and 0 the stack's own anions have bonded to each other (O195–O196 and O210–O213), which takes two holes. A level that makes such a bond may be the stack's own, and the search reaches it beside only some defects.", "HSE06": 8.31, "HISS": 8.69, "r²SCAN": 8.6}, {"member": "2.5 Å into the amorphous HfO₂ from interface 1, amorphous InGaZn₄O₇ under amorphous HfO₂ (at Hf182, which was bonded to seven O)", "note": "In charge −1 the atoms ended in different forms in HSE06 and r²SCAN, so part of their difference is one of structure. In HSE06's charge +2 the stack's own anions have bonded to each other (O77–O136 and O213–O258), which takes two holes. A level that makes such a bond may be the stack's own, and the search reaches it beside only some defects. In HSE06's charge +2 the atoms that have moved or rebonded reach nearly or right across the cell, so that form may need its own periodic images. ", "HSE06": 9.19, "HISS": 9.75, "r²SCAN": 9.35}, {"member": "4.7 Å into the amorphous HfO₂ from interface 1, amorphous InGaZn₄O₇ under amorphous HfO₂ (at Hf159, which was bonded to seven O)", "note": "In HSE06's charge 0 the stack's own anions have bonded to each other (O75–O227), which takes two holes. A level that makes such a bond may be the stack's own, and the search reaches it beside only some defects.", "HSE06": 8.56, "HISS": 9.1, "r²SCAN": 8.79}], "agreement": {"margin": 0.05, "all methods": {"on_each_member's_sign": {"agree": 3, "disagree": 0}, "on_each_pair's_order": {"agree": 3, "disagree": 0}}, "HISS against HSE06": {"on_each_member's_sign": {"agree": 3, "disagree": 0}, "on_each_pair's_order": {"agree": 3, "disagree": 0}, "mean_difference": 0.493, "mean_absolute_difference_as_percent_of_the_mean_size": 5.7, "mean_absolute_difference_in_changes_between_members_as_percent_of_their_mean_size": 20.5}, "r²SCAN against HSE06": {"on_each_member's_sign": {"agree": 3, "disagree": 0}, "on_each_pair's_order": {"agree": 3, "disagree": 0}, "mean_difference": 0.227, "mean_absolute_difference_as_percent_of_the_mean_size": 2.6, "mean_absolute_difference_in_changes_between_members_as_percent_of_their_mean_size": 14.8}}}, {"quantity": "the formation energy of charge −1, in eV, with atoms exchanged with their elements and the Fermi level at the valence edge of amorphous InGaZn₄O₇", "methods_and_checks": ["Plane-wave PAW DFT, with waves that fade out about a cutoff of 510 eV and end at 561, the one k-point (¼, ¼, ¼) and 0.01 eV of Gaussian smearing. The meta-GGA r²SCAN and the screened hybrid HSE06 each relaxed all the atoms, at a fixed lattice. Each cell is a periodic stack of 200 to 350 atoms or so, and a charge's images are corrected for in a model of layered dielectrics. Each charge has the lowest form that a search found near that site with the charge kept at the defect. Where a level lies outside the stack's gap, one of its charges is only metastable, and may lie several eV over a form that gives its carrier to the bands. A layer's band edges are calculated apart, in the same functional on a k-mesh, and lined up by the potential at its inner atoms. They are the bulk material's, and lack a thin layer's confinement, though a monolayer's are those of the lone sheet. A crystal's have r²SCAN's shift from spin–orbit coupling, which nothing else has, and a glass's lie in the tails of its bands. Against 10 measured levels of dangling bonds at Si and SiC under SiO₂, HSE06 was 0.58 eV off on average (28% of the gap). That failed our check, as it did no better between like cases than predicting no change. On Si its +1/0 levels were on average 0.31 eV too low (28%), and its 0/−1 levels 0.13 eV too high (12%). On SiC those of a C adatom over a second-layer C, which may not be the measured centre, were 2.01 eV too high (62%). Against 46 measured levels of main-group defects in bulk crystals, placed in the middle of such stacks' channels, HSE06 gave a value for 43, and was 0.13 eV off on average (7% of the gap). That missed our marks, but beat predicting no change between like cases. Against 24 measured levels of transition metals placed likewise, HSE06 was 0.18 eV off on average (13% of the gap). That passed our check. Against 9 measured levels in insulators, which are less surely assigned, HSE06 gave a value for 7, and was 0.54 eV off on average (8% of the insulator's calculated gap), mostly too low. That missed our marks, but beat predicting no change between like cases. Against 36 measured valence offsets at insulators, HSE06 was 0.73 eV off on average (36% of their size), mostly too low. That missed our marks, but beat predicting no change between like cases. HSE06's isotropic hyperfine couplings were a median of 22% from 9 measured ones. That missed our marks, but beat predicting no change between like cases."], "members": [{"member": "1.0 Å into the amorphous HfO₂ from interface 1, amorphous InGaZn₄O₇ under amorphous HfO₂ (at Hf175, which was bonded to five O)", "note": "In HSE06's charge +2 and 0 the stack's own anions have bonded to each other (O195–O196 and O210–O213), which takes two holes. A level that makes such a bond may be the stack's own, and the search reaches it beside only some defects.", "HSE06": 10.19, "HISS": 11.18, "r²SCAN": 9.33}, {"member": "1.7 Å into the amorphous HfO₂ from interface 1, amorphous InGaZn₄O₇ under amorphous HfO₂ (at Hf169, which was bonded to seven O)", "note": "In charge −1 the atoms ended in different forms in HSE06 and r²SCAN, so part of their difference is one of structure. In HSE06's charge −1 the stack has rebonded well beyond the defect, and an atom over 5 Å away has moved by over 1 Å. Its energy and levels include that rearrangement.", "HSE06": 10.99, "HISS": 12.0, "r²SCAN": 9.93}, {"member": "2.5 Å into the amorphous HfO₂ from interface 1, amorphous InGaZn₄O₇ under amorphous HfO₂ (at Hf182, which was bonded to seven O)", "note": "In charge −1 the atoms ended in different forms in HSE06 and r²SCAN, so part of their difference is one of structure. In HSE06's charge +2 the stack's own anions have bonded to each other (O77–O136 and O213–O258), which takes two holes. A level that makes such a bond may be the stack's own, and the search reaches it beside only some defects. In HSE06's charge +2 the atoms that have moved or rebonded reach nearly or right across the cell, so that form may need its own periodic images. ", "HSE06": 11.11, "HISS": 12.06, "r²SCAN": 10.18}], "agreement": {"margin": 0.05, "all methods": {"on_each_member's_sign": {"agree": 3, "disagree": 0}, "on_each_pair's_order": {"agree": 3, "disagree": 0}}, "HISS against HSE06": {"on_each_member's_sign": {"agree": 3, "disagree": 0}, "on_each_pair's_order": {"agree": 3, "disagree": 0}, "mean_difference": 0.983, "mean_absolute_difference_as_percent_of_the_mean_size": 9.1, "mean_absolute_difference_in_changes_between_members_as_percent_of_their_mean_size": 6.5}, "r²SCAN against HSE06": {"on_each_member's_sign": {"agree": 3, "disagree": 0}, "on_each_pair's_order": {"agree": 3, "disagree": 0}, "mean_difference": -0.95, "mean_absolute_difference_as_percent_of_the_mean_size": 8.8, "mean_absolute_difference_in_changes_between_members_as_percent_of_their_mean_size": 21.7}}}, {"quantity": "the formation energy of charge −2, in eV, with atoms exchanged with their elements and the Fermi level at the valence edge of amorphous InGaZn₄O₇", "methods_and_checks": ["Plane-wave PAW DFT, with waves that fade out about a cutoff of 510 eV and end at 561, the one k-point (¼, ¼, ¼) and 0.01 eV of Gaussian smearing. The meta-GGA r²SCAN and the screened hybrid HSE06 each relaxed all the atoms, at a fixed lattice. Each cell is a periodic stack of 200 to 350 atoms or so, and a charge's images are corrected for in a model of layered dielectrics. Each charge has the lowest form that a search found near that site with the charge kept at the defect. Where a level lies outside the stack's gap, one of its charges is only metastable, and may lie several eV over a form that gives its carrier to the bands. A layer's band edges are calculated apart, in the same functional on a k-mesh, and lined up by the potential at its inner atoms. They are the bulk material's, and lack a thin layer's confinement, though a monolayer's are those of the lone sheet. A crystal's have r²SCAN's shift from spin–orbit coupling, which nothing else has, and a glass's lie in the tails of its bands. Against 10 measured levels of dangling bonds at Si and SiC under SiO₂, HSE06 was 0.58 eV off on average (28% of the gap). That failed our check, as it did no better between like cases than predicting no change. On Si its +1/0 levels were on average 0.31 eV too low (28%), and its 0/−1 levels 0.13 eV too high (12%). On SiC those of a C adatom over a second-layer C, which may not be the measured centre, were 2.01 eV too high (62%). Against 46 measured levels of main-group defects in bulk crystals, placed in the middle of such stacks' channels, HSE06 gave a value for 43, and was 0.13 eV off on average (7% of the gap). That missed our marks, but beat predicting no change between like cases. Against 24 measured levels of transition metals placed likewise, HSE06 was 0.18 eV off on average (13% of the gap). That passed our check. Against 9 measured levels in insulators, which are less surely assigned, HSE06 gave a value for 7, and was 0.54 eV off on average (8% of the insulator's calculated gap), mostly too low. That missed our marks, but beat predicting no change between like cases. Against 36 measured valence offsets at insulators, HSE06 was 0.73 eV off on average (36% of their size), mostly too low. That missed our marks, but beat predicting no change between like cases. HSE06's isotropic hyperfine couplings were a median of 22% from 9 measured ones. That missed our marks, but beat predicting no change between like cases."], "members": [{"member": "1.0 Å into the amorphous HfO₂ from interface 1, amorphous InGaZn₄O₇ under amorphous HfO₂ (at Hf175, which was bonded to five O)", "note": "In HSE06's charge +2 and 0 the stack's own anions have bonded to each other (O195–O196 and O210–O213), which takes two holes. A level that makes such a bond may be the stack's own, and the search reaches it beside only some defects.", "HSE06": 11.64, "HISS": 13.09, "r²SCAN": 9.97}, {"member": "1.7 Å into the amorphous HfO₂ from interface 1, amorphous InGaZn₄O₇ under amorphous HfO₂ (at Hf169, which was bonded to seven O)", "note": "In charge −1 the atoms ended in different forms in HSE06 and r²SCAN, so part of their difference is one of structure. In HSE06's charge −1 the stack has rebonded well beyond the defect, and an atom over 5 Å away has moved by over 1 Å. Its energy and levels include that rearrangement.", "HSE06": 11.83, "HISS": 13.28, "r²SCAN": 10.21}, {"member": "2.5 Å into the amorphous HfO₂ from interface 1, amorphous InGaZn₄O₇ under amorphous HfO₂ (at Hf182, which was bonded to seven O)", "note": "In charge −1 the atoms ended in different forms in HSE06 and r²SCAN, so part of their difference is one of structure. In HSE06's charge +2 the stack's own anions have bonded to each other (O77–O136 and O213–O258), which takes two holes. A level that makes such a bond may be the stack's own, and the search reaches it beside only some defects. In HSE06's charge +2 the atoms that have moved or rebonded reach nearly or right across the cell, so that form may need its own periodic images. ", "HSE06": 12.63, "HISS": 14.23, "r²SCAN": 10.89}, {"member": "4.7 Å into the amorphous HfO₂ from interface 1, amorphous InGaZn₄O₇ under amorphous HfO₂ (at Hf159, which was bonded to seven O)", "note": "In HSE06's charge 0 the stack's own anions have bonded to each other (O75–O227), which takes two holes. A level that makes such a bond may be the stack's own, and the search reaches it beside only some defects.", "HSE06": 11.9, "HISS": 13.48, "r²SCAN": 10.22}], "agreement": {"margin": 0.05, "all methods": {"on_each_member's_sign": {"agree": 4, "disagree": 0}, "on_each_pair's_order": {"agree": 5, "disagree": 0, "too_close_to_tell": 1}}, "HISS against HSE06": {"on_each_member's_sign": {"agree": 4, "disagree": 0}, "on_each_pair's_order": {"agree": 6, "disagree": 0}, "mean_difference": 1.52, "mean_absolute_difference_as_percent_of_the_mean_size": 12.7, "mean_absolute_difference_in_changes_between_members_as_percent_of_their_mean_size": 19.1}, "r²SCAN against HSE06": {"on_each_member's_sign": {"agree": 4, "disagree": 0}, "on_each_pair's_order": {"agree": 5, "disagree": 0, "too_close_to_tell": 1}, "mean_difference": -1.68, "mean_absolute_difference_as_percent_of_the_mean_size": 14.0, "mean_absolute_difference_in_changes_between_members_as_percent_of_their_mean_size": 12.2}}}]}